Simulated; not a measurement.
{"defect": "a dangling bond on N, backed by three Ga", "passivant": "S in place of the N", "place": "1.2 Å into the Al₀.₂₅Ga₀.₇₅N from interface 2, the N face, (000-1), of Al₀.₂₅Ga₀.₇₅N under Al₂O₃", "stack": "Al₂O₃ on Al₀.₂₅Ga₀.₇₅N(0001)", "series": ["one dangling bond's passivants (at H166, a dangling bond on N, backed by three Ga) in a stack of Al₂O₃ on Al₀.₂₅Ga₀.₇₅N(0001), by the passivant", "S in place of the N on the dangling bonds in a stack of Al₂O₃ on Al₀.₂₅Ga₀.₇₅N(0001)", "S in place of the X (X is the site's own atom), at the dangling bond that H166 leaves in a stack of Al₂O₃ on Al₀.₂₅Ga₀.₇₅N(0001), and in stacks of the same bonding, by the channel's share of Al"], "model": "The clean cell has 285 atoms and is 11.5 × 11.5 Å in the plane. It repeats 13 Å of Al₀.₂₅Ga₀.₇₅N and 11 Å of amorphous Al₂O₃, with no vacuum. The cell is a periodic stack of 13 Å of Al₀.₂₅Ga₀.₇₅N(0001), at GaN's r²SCAN lattice in the plane, and 11 Å of amorphous Al₂O₃, of about 3.2 g/cm³. The alloy's Al atoms lie at random, while its band edges are those of an ordered crystal. The channel's two faces have 12 N–Al, 10 Ga–O, 4 Al–O, 3 N–H and 1 Ga–H bonds. The film has just enough oxygen to close every shell. The learned potentials NEP89 and PET-MAD melted the film and cooled it over about 110 ps, with restraints that kept the faces' chosen bonds, the layers and a small dipole, and hindered its crystallising. It was chosen from several such quenches for a clean gap and a weak field in the channel, in r²SCAN, as Al₂O₃ on GaN(0001), whose elements were then changed. r²SCAN made and undid 24 defects in it, to let it settle, and relaxed its atoms and its period. A real interface has many local structures, and this is only one model. The disorder of so small a cell leaves a built-in field of about 0.6 V/nm in the film, in HSE06, which shifts its levels with depth. The Al₂O₃ has partly ordered, following the crystal, with its O in five planes, so it is no true glass, though its band edges are taken as the glass's.", "method": "Plane-wave PAW DFT in our DFT code, with waves that fade out about a cutoff of 510 eV and end at 561, the one k-point (¼, ¼, ¼) and 0.01 eV of Gaussian smearing. The meta-GGA r²SCAN and the screened hybrid HSE06 each relaxed all the atoms, at a fixed lattice. The learned potential PET-MAD, which knows no charge, relaxed 11 starts of the bare defect and 17 with the passivant, and proposed their forms. Rough neutral single points, and then the relaxed states' orbitals, suggested which charges could be stable with the Fermi level between about -1.0 and 4.4 eV on HSE06's scale below. No charge past ±4 was tried, nor past ±2 in a cell that differs from the clean one only by an O atom or an added H. r²SCAN relaxed the likeliest forms, and any that were built by rule, with the charge +4, +3, +2, +1, 0 or −1 when bare and +2, +1 or 0 with the passivant. HSE06 relaxed the lowest of them, and further starts. Each charge's lowest state was then solved again with a free spin and a search for lower electronic states. A charge counts only if it stays at the defect, and its periodic images are removed by this study's own solution of Komsa and Pasquarello's model for layered dielectrics. The single points are only of the charges that HSE06 holds. So small a cell can't show a shallow level. A layer's band edges are calculated apart, in the same functional on a k-mesh, and lined up by the potential at its inner atoms. They are the bulk material's, and lack a thin layer's confinement, though a monolayer's are those of the lone sheet. A crystal's have r²SCAN's shift from spin–orbit coupling, which nothing else has, and a glass's lie in the tails of its bands. No energy has vibrations or temperature.", "known_errors": "Against 10 measured activation energies of H₂'s reaction with dangling bonds and of the H's loss, with zero-point terms, HSE06 was 0.35 eV off on average (16% of their size). That missed our marks, but beat predicting no change between like cases. The others' mean misses were: HISS 0.36 eV (17%), r²SCAN 0.39 eV (18%). At the Si and Ge of a channel, its barriers counted from H₂ in the gas were on average 0.33 eV too low (21%), and its energies to free an H atom 0.48 eV too high (18%). Some of the measured barriers count from H₂ dissolved in the oxide, which could move that first error by 0.1 eV (6%) either way. Those are all in Si, SiGe, SiC or SiO₂, and no other material's, passivant's or step's energy was checked. r²SCAN's anharmonic X–H stretches were on average 2.6% from 12 measured ones, some of them on free surfaces. That failed our check, as it did no better between like cases than predicting no change. Against 10 measured levels of dangling bonds at Si and SiC under SiO₂, HSE06 was 0.58 eV off on average (28% of the gap). That failed our check, as it did no better between like cases than predicting no change. On Si its +1/0 levels were on average 0.31 eV too low (28%), and its 0/−1 levels 0.13 eV too high (12%). On SiC those of a C adatom over a second-layer C, which may not be the measured centre, were 2.01 eV too high (62%). On the hollow site, which was tried afterwards, its +1/0 level was 0.43 eV too low (13%), and its 0/−1 level 0.92 eV too high (28%). Against 46 measured levels of main-group defects in bulk crystals, placed in the middle of such stacks' channels, HSE06 gave a value for 43, and was 0.13 eV off on average (7% of the gap). That missed our marks, but beat predicting no change between like cases. Against 24 measured levels of transition metals placed likewise, HSE06 was 0.18 eV off on average (13% of the gap). That passed our check. Against 9 measured levels in insulators, which are less surely assigned, HSE06 gave a value for 7, and was 0.54 eV off on average (8% of the insulator's calculated gap), mostly too low. That missed our marks, but beat predicting no change between like cases. Against 36 measured valence offsets at insulators, HSE06 was 0.73 eV off on average (36% of their size), mostly too low. That missed our marks, but beat predicting no change between like cases. HSE06's isotropic hyperfine couplings were a median of 22% from 9 measured ones. That missed our marks, but beat predicting no change between like cases. This stack's HSE06 barrier for holes from Al₀.₂₅Ga₀.₇₅N into amorphous Al₂O₃, at its (0001) face, is 0.77 eV (77%) under the median of 2 laboratories' measurements. This stack's HSE06 barrier for electrons from Al₀.₂₅Ga₀.₇₅N into amorphous Al₂O₃, at its (0001) face, is 0.64 eV (30%) under one laboratory's measurement. A 4×4 k-mesh moved r²SCAN's formation energies of seven defects by up to 0.03 eV (about 1%) in a stack on Si that is 12 Å wide, and a Si vacancy's by 0.18 eV (about 5%) in one of 11 Å. The search for forms had one round unless the method says two, and it can miss a lower one, above all in a glass. After one round, a harder search put some charge over 0.1 eV lower in r²SCAN in 18 of 70 random defects, by 0.55 eV on average (19% of those formation energies) and up to 1.3. After two, a third round did so in 8 of 50 others, by 0.47 eV on average (23% of those formation energies) and up to 1.0. A state with fewer than two unpaired electrons had our DFT code's light search for lower electronic states, and its standard one lowered none of 180 such states. In 139 defects, VASP's r²SCAN levels on the same structures differed by 0.02 eV on average (0.8% of the first layer's HSE06 gap). In 73 cases drawn at random, a wider search from another seed found a passivated form over 0.1 eV lower in r²SCAN for 21, by up to 3.44 eV (74% of its binding energy). In 69 cases, VASP's r²SCAN binding energy on the same structures differed by 0.03 eV on average (0.5%).", "notes": ["With the passivant: Other charges were tried only in r²SCAN, which gave none that HSE06 took up. This cell can't show a shallow level."], "conventions": "Edges, levels and orbitals count from each functional's own valence edge of Al₀.₂₅Ga₀.₇₅N, where that layer comes nearest to the bare defect. A built-in field makes that edge vary with depth, which moves any energy that changes the charge. A binding energy is what it takes to remove the passivant, and a reaction energy is negative where passivation gives energy off. A solid element has its r²SCAN structure, a dense k-mesh, and no spin unless it's Cr, Mn, Fe, Co or Ni. An energy at an edge or at mid-gap has the Fermi level there in Al₀.₂₅Ga₀.₇₅N, and each defect in its lowest held charge. Atoms keep their numbers in the clean stack, added ones follow those, and z runs across the layers. Each near atom is at its periodic image nearest the defect, so a bond may cross the cell's edge. An IAO charge is an atom's charge in our DFT code's intrinsic atomic orbitals.", "band_edges_eV": {"HSE06": {"Al₀.₂₅Ga₀.₇₅N": {"valence": 0.0, "conduction": 3.71}, "amorphous Al₂O₃": {"valence": -1.03, "conduction": 4.41}}, "HISS": {"Al₀.₂₅Ga₀.₇₅N": {"valence": 0.0, "conduction": 4.6}, "amorphous Al₂O₃": {"valence": -1.26, "conduction": 5.24}}, "TASK": {"Al₀.₂₅Ga₀.₇₅N": {"valence": 0.0, "conduction": 3.67}, "amorphous Al₂O₃": {"valence": -0.84, "conduction": 5.27}}, "r²SCAN": {"Al₀.₂₅Ga₀.₇₅N": {"valence": 0.0, "conduction": 2.89}, "amorphous Al₂O₃": {"valence": -0.76, "conduction": 3.61}}, "G₀W₀ from HSE06, in the bulk crystal, on HSE06's scale, with no like correction to the defect's levels": {"known_error": "G₀W₀'s edges aren't shown to be better than the hybrids'. It has no vertex terms or vibrations, its gap of Si is 1.41 eV, or 26% over the 1.12 measured at room temperature, and a start from r²SCAN made seven crystals' gaps 6 to 15% narrower.", "Al₀.₂₅Ga₀.₇₅N": {"valence": -0.83, "conduction": 3.65}}}, "reaction_energy_at_mid-gap_eV": {"exchanging atoms with orthorhombic S₈ and N₂ molecules": {"HSE06": -1.94, "HISS": -2.02, "r²SCAN": -1.65}}, "effect on the gap of Al₀.₂₅Ga₀.₇₅N": {"bare, it has a deep level in the gap; with the passivant, it is neutral across the gap": ["HSE06", "HISS", "r²SCAN"]}, "lowest_held_charges_as_the_Fermi_level_rises_through_that_gap": {"bare": {"HSE06": ["0", "−1"], "HISS": ["0", "−1"], "TASK": ["0", "−1"], "r²SCAN": ["0", "−1"]}, "passivated": {"HSE06": ["0"], "HISS": ["0"], "r²SCAN": ["0"]}}, "charge_transition_levels_eV": {"bare": {"0/−1": {"HSE06": 1.53, "HISS": 1.99, "TASK": 0.96, "r²SCAN": 0.99}}, "passivated": "No deep level was found."}, "agreement_of_the_functionals": {"all_give_the_reaction_with_the_elements_one_sign": true, "all_give_one_effect_on_the_gap": true}, "bare_at_mid-gap_in_HSE06": [{"charge": "−1", "net_spin_moment_mu_B": 0, "atoms": [{"atom": "N1", "bonds_angstrom": {"Ga16": 1.864, "Ga17": 1.866, "Ga28": 1.875}, "bond_angles_degrees": [112.2, 113.4, 114.5], "iao_charge": -0.91, "iao_charge_in_the_clean_stack": -0.82}], "largest_move_of_a_host_atom_angstrom": {"within 5 Å": 0.09, "beyond": 0.05}, "localised_orbitals": [{"eV": 0.99, "spin": "both", "filling": 1.0, "share_on_the_near_atoms": 0.91, "largest_shares": {"N1": 0.64}}], "included_correction_for_periodic_images_eV": 0.11}], "passivated_in_HSE06": [{"charge": "0", "net_spin_moment_mu_B": 0, "atoms": [{"atom": "S286", "bonds_angstrom": {"Ga17": 2.268, "Ga16": 2.269, "Ga28": 2.284}, "bond_angles_degrees": [98.8, 100.3, 101.5], "iao_charge": -0.19}], "new_bonds_angstrom": {"Ga16–S286": 2.27, "Ga17–S286": 2.27, "Ga28–S286": 2.28}, "largest_move_of_a_host_atom_angstrom": {"within 5 Å": 0.13, "beyond": 0.04}, "included_correction_for_periodic_images_eV": 0.0, "near_atoms_angstrom": {"S286": [0.0, 0.0, 0.0], "Ga17": [1.96, 0.53, 1.02], "Ga16": [-0.45, -1.93, 1.1], "Ga28": [-1.45, 1.42, 1.05], "O210": [-2.29, -0.71, -1.96], "O190": [0.54, 2.38, -2.02], "O254": [1.61, -1.62, -2.23], "N3": [2.2, 2.35, 0.42], "N5": [0.91, -3.11, 0.36], "N10": [-3.15, 0.73, 0.45], "N15": [-2.3, -2.25, 0.62], "N2": [3.19, -0.81, 0.31], "N13": [-0.9, 3.17, 0.42], "Al259": [-2.32, -2.3, -1.2], "N43": [-1.33, 1.3, 2.99], "N32": [1.81, 0.49, 2.98], "Al223": [2.22, 2.34, -1.47]}}], "charges_tried_and_not_held_with_the_passivant": {"r²SCAN": {"+2": "a hole lay in the stack's own filled states, wholly or in part", "+1": "the charge or a change of bonds went elsewhere in the stack"}}, "run_times": ["r²SCAN relaxation in our DFT code, 16 runs (284 to 285 atoms): 55 to 887 s each on 16 vCPUs (AMD EPYC, Intel Xeon).", "search of the defect's forms with the learned potential PET-MAD, 2 runs (284 atoms): 152 to 216 s each on 16 vCPUs (AMD EPYC, Intel Xeon).", "r²SCAN single point with a search for lower states in our DFT code, 6 runs (284 to 285 atoms): 111 to 1,174 s each on 16 vCPUs (AMD EPYC, Intel Xeon).", "r²SCAN rough single points on the proposed forms in our DFT code, 3 runs (284 atoms): 46 to 321 s each on 16 vCPUs (AMD EPYC, Intel Xeon).", "HSE06 relaxation in our DFT code, 2 runs (284 to 285 atoms): 322 to 380 s each on 16 vCPUs (AMD EPYC).", "HSE06 single point with a search for lower states in our DFT code, 4 runs (284 to 285 atoms): 36 to 51 s each on one H200.", "HSE06 relaxation in our DFT code, 3 runs (284 atoms): 18 to 29 s each on one H200.", "HISS single point with a search for lower states in our DFT code, 3 runs (284 to 285 atoms): 59 to 69 s each on one H200.", "TASK single point with a search for lower states in our DFT code, 3 runs (284 to 285 atoms): 141 to 321 s each on 16 vCPUs (AMD EPYC, Intel Xeon).", "HSE06 single point with a search for lower states in our DFT code (284 atoms): 855 s on 32 vCPUs (AMD EPYC).", "HISS single point with a search for lower states in our DFT code (284 atoms): 52 s on one H100."]}